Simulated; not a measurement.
{"formula": "EuMgRuH6", "space_group": "F-43m", "property": "magnetic ground state among collinear orders", "method": {"name": "r²SCAN", "program": "dft", "known_error": "On compounds whose moments are Eu's in our tests, it told rightly whether a magnet has a net moment or is an antiferromagnet in 40 of 65, gave a net moment to 25 of the 51 antiferromagnets, and gave moments to all 6 that have no magnetic order. Its competing phases and elements may have used any of our builds. Put on one zero, their energies agreed within 0.13 meV per atom in nine of ten, but about one magnetic run in fifty ended in another state."}, "notes": ["The moments are spins alone, and a site's is that within a sphere whose radius is about 0.4 of its atom's shortest bond.", "r²SCAN can make the volume of a compound of divalent Eu 5% too small.", "r²SCAN puts europium's filled 4f states too high, so the real gap may be much wider than r²SCAN's."], "caution": "Some of these results are doubtful; see the notes after them.", "values": {"magnetic_order": "ferromagnetic", "kind_of_order_is_decided_in_this_method": true, "net_moment_μB_per_formula_unit": 7.0, "magnetisation_T": 0.92, "site_moments_μB": {"Eu": 6.64}, "list_of_orders": [{"order": "parallel spins", "energy_meV_per_magnetic_atom": 0}, {"order": "spins opposed in 1/3 of the Eu–Eu pairs at 5.00 Å and 1/3 at 7.07 Å", "energy_meV_per_magnetic_atom": 3.2}, {"order": "spins opposed in half of the Eu–Eu pairs at 5.00 Å and all at 7.07 Å", "energy_meV_per_magnetic_atom": 4.3}, {"order": "spins opposed in 2/3 of the Eu–Eu pairs at 5.00 Å and 1/3 at 7.07 Å", "energy_meV_per_magnetic_atom": 6.3}]}, "structure": {"cell": {"a": 7.071}, "sites": [["Eu", "4a", 0, 0, 0], ["Mg", "4b", 0.5, 0.5, 0.5], ["Ru", "4c", 0.25, 0.25, 0.25], ["H", "24g", 0.0093, 0.25, 0.25]], "relaxed_in": "r²SCAN", "starting_structure": "a calculated one, made by putting other elements into a structure from the Materials Project or the Crystallography Open Database and relaxing it with the learned potential PET-OMat"}, "ground_state": {"method": "r²SCAN", "program": "dft", "energy_above_hull_meV_per_atom": 39}, "notes_on_the_results": {"notes": ["By their coarse meshes of k-points, the list's energies can be several meV off.", "This is the lowest state found from five collinear starts. The list's distances and energies, per Eu, are from rougher runs with fewer k-points, on the structure relaxed from parallel spins. With the full k-points, and relaxed only where that promised a gain, the best other state of short period (spins opposed in half of the pairs at 5.00 Å and all at 7.07 Å) lies 4.3 meV per Eu higher. An order that turns over less often, as with two layers up and two down, or unevenly, as with one spin in four, lies closer to parallel spins, at +3.2 meV per Eu with the full k-points, but isn't counted as the best other state. The list leaves out further states, from +6.6 up."]}}